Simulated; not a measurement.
{"material": "amorphous Ge₂₈Ag₉Te₆₃", "family": "selector and phase-change alloys", "design": {"base": "Te", "second": "Ge", "second_percent": 28, "third": "Ag", "third_percent": 9, "fourth": null, "fourth_percent": 0}, "nominal_atomic_percent": {"Ag": 9.0, "Ge": 28.0, "Te": 63.0}, "method": "One cell of this glass, which learned potentials quenched from the melt and DFT then relaxed. One cell's values scatter about the glass's. The melts were cooled under a load, which was chosen to bring six trial glasses near their measured densities. So fast a quench leaves more disorder than a real glass has, and the composition may really crystallise or unmix. VASP then calculated the cells in r²SCAN+rVV10 at one k-point, without spin. A cell counts as relaxed if no force is over 0.15 eV/Å. A learned potential proposes how the ions follow a strain or a field, and directions in which it slides are pinned. That can leave one cell's modulus a fifth too high. The moduli are Voigt's averages, an upper bound. Neighbours are counted within 0.4 Å of the sum of their covalent radii but not across four-membered rings, and their means are over the atoms. The mean bond length averages each kind of bond's median. The formation energy is from the elements' crystals and molecules, whose runs had their own cutoff and k-meshes, with no correction. The electrons' responses are plain r²SCAN's. The spectrum is of independent electrons on a finer mesh, with the empty bands raised by HSE06's shift. Tauc's line is fitted where α is 100,000 to 400,000 per cm. The index is at 1550 nm, from that spectrum alone. The index leaves out the defects' absorption, below the Tauc gap or under 0.25 eV in r²SCAN. A nearly gapless cell's index can be a fifth from the others'.", "check_against_measurements": {"summary": "Against measurements on chalcogenide films and glasses, this method's mean error, and its root-mean-square error in a change, were: density 3% low and 4% (32 cases, and 1 with no value); Young's modulus 14% low and 20% (32 cases); index 7% high and 11% (18 cases); dielectric constant κ 4% high and 24% (8 cases, and 2 with no value); Tauc gap 22% low and 29% (27 cases). Over amorphous materials of all sorts, they were 1% high and 2% for 50 bond lengths, and 1% high and 13% for 53 coordination numbers. Between like materials the Tauc gap did no better than predicting no change. There were too few cases to judge dielectric constant κ. No formation energy or thermal conductivity was compared.", "properties": {"density": {"bar": "met", "least_change_taken_as_resolved": "10%"}, "Young's modulus": {"bar": "missed, with an error in a change of 20%, against a bar of 13% and 44% for predicting no change", "least_change_taken_as_resolved": "22%"}, "refractive index": {"bar": "missed, with an error in a change of 11%, against a bar of 3.5% and 22% for predicting no change", "least_change_taken_as_resolved": "13%"}, "mean bond length": {"bar": "missed, with an error in a change of 2.7% among films, against a bar of 2% and 22% for predicting no change", "least_change_taken_as_resolved": "4%"}, "mean coordination number": {"bar": "missed, with an error in a change of 13% (15% among films), against a bar of 10% and 69% for predicting no change", "least_change_taken_as_resolved": "17%"}}, "failed": {"Tauc gap, between like materials": "an error in a change of 29%, against a bar of 9% and 24% for predicting no change"}}, "atoms_in_the_cell": {"Ag": 10, "Ge": 28, "Te": 64}, "density_g_per_cm3": 5.918, "youngs_modulus_gpa": 29.132, "mean_coordination": 3.333, "mean_bond_length_angstrom": 2.802, "formation_energy_ev_per_atom": 0.063, "refractive_index": 4.724, "bulk_modulus_gpa": 25.582, "shear_modulus_gpa": 11.118, "hse06_gap_between_levels_at_gamma_ev": 0.313, "failures": ["It gave no response to a field. Its gap in r²SCAN is under 0.25 eV, which is too narrow for a finite field."], "structure_from_the_learned_potential": {"cubic_cell_side_angstrom": 14.552, "positions_angstrom": {"Ag": [[7.246, 5.597, 13.151], [14.065, 3.676, 7.473], [11.352, 12.095, 0.909], [9.527, 7.376, 13.851], [9.112, 6.109, 8.744], [12.148, 8.656, 3.283], [11.543, 7.0, 10.05], [11.113, 10.071, 10.323], [9.548, 8.657, 2.009], [0.522, 4.0, 11.687]], "Ge": [[6.489, 0.836, 1.968], [9.442, 11.458, 6.15], [0.34, 10.893, 5.56], [2.935, 14.153, 7.339], [14.241, 14.539, 6.222], [5.643, 5.701, 4.207], [6.904, 11.627, 1.438], [3.458, 11.608, 7.537], [10.117, 14.093, 13.737], [10.463, 14.464, 3.776], [2.361, 9.351, 10.866], [4.18, 3.236, 6.447], [5.613, 1.454, 9.067], [1.644, 4.06, 4.008], [5.136, 12.079, 11.295], [11.33, 2.069, 9.89], [14.252, 1.655, 0.095], [9.725, 3.133, 6.242], [11.113, 3.432, 12.157], [5.81, 4.619, 10.475], [11.059, 12.716, 10.51], [3.753, 9.578, 0.402], [9.154, 7.022, 6.253], [1.666, 7.938, 6.691], [7.242, 12.489, 8.423], [6.161, 9.284, 6.719], [12.597, 3.617, 3.169], [12.632, 8.329, 14.129]], "Te": [[7.585, 11.536, 12.151], [2.716, 7.234, 9.149], [0.185, 1.966, 2.791], [14.023, 2.107, 9.818], [2.884, 14.314, 13.917], [4.33, 6.694, 1.725], [0.239, 7.512, 3.602], [10.083, 5.244, 4.48], [12.429, 14.42, 12.201], [7.826, 2.651, 9.652], [11.308, 4.292, 8.176], [4.647, 11.719, 2.674], [14.207, 9.437, 10.991], [7.39, 6.851, 1.139], [12.633, 8.78, 8.288], [13.274, 11.169, 2.9], [13.142, 4.094, 13.749], [7.301, 8.041, 4.603], [7.003, 2.777, 12.86], [1.736, 13.201, 4.987], [13.674, 6.958, 12.151], [4.974, 10.341, 9.352], [5.632, 7.398, 11.746], [3.571, 9.644, 5.691], [0.222, 13.853, 8.981], [1.485, 2.227, 6.253], [1.574, 5.89, 1.729], [9.213, 11.299, 2.619], [3.126, 7.628, 12.922], [11.909, 1.859, 5.149], [5.785, 3.137, 0.903], [8.175, 1.446, 3.848], [0.193, 9.614, 0.486], [8.867, 10.344, 8.574], [9.674, 5.681, 11.605], [9.015, 14.217, 7.061], [10.72, 9.891, 13.149], [4.24, 3.074, 3.644], [6.318, 6.324, 8.437], [11.525, 6.773, 1.35], [9.563, 2.25, 14.047], [7.994, 4.425, 2.574], [0.507, 5.614, 9.342], [3.122, 11.546, 12.884], [3.163, 3.643, 12.383], [11.537, 14.081, 8.222], [4.347, 0.05, 3.221], [12.509, 12.28, 5.455], [11.065, 8.824, 5.827], [2.31, 2.65, 0.262], [3.207, 5.885, 5.682], [8.692, 13.897, 10.99], [4.425, 14.524, 10.854], [13.751, 12.103, 13.649], [7.03, 13.811, 14.546], [6.421, 9.645, 14.322], [11.654, 0.475, 1.41], [0.878, 13.342, 0.981], [13.772, 5.305, 5.09], [5.433, 0.627, 6.59], [6.662, 11.761, 5.796], [6.763, 4.363, 6.514], [3.676, 3.258, 9.216], [0.988, 11.065, 8.301]]}}, "structure_relaxed_by_dft": {"cubic_cell_side_angstrom": 14.681, "positions_angstrom": {"Ag": [[7.481, 5.658, 13.349], [13.987, 3.876, 7.3], [11.247, 11.773, 1.345], [9.697, 7.429, 14.138], [9.038, 6.095, 8.795], [12.45, 8.731, 3.278], [11.157, 7.806, 9.787], [11.253, 10.469, 10.96], [9.785, 8.648, 2.083], [0.54, 4.329, 11.478]], "Ge": [[6.52, 0.717, 1.989], [9.766, 11.231, 6.552], [0.338, 10.943, 6.014], [3.209, 14.14, 7.579], [14.469, 14.679, 6.327], [5.467, 5.627, 4.154], [6.879, 11.645, 1.449], [3.679, 11.625, 7.863], [10.397, 0.084, 13.807], [10.434, 14.356, 3.799], [2.218, 9.505, 10.796], [4.205, 3.046, 6.393], [5.869, 1.392, 8.985], [1.399, 4.239, 4.025], [5.407, 12.137, 11.5], [11.484, 2.202, 10.075], [14.186, 1.46, 0.186], [9.736, 3.094, 6.232], [11.324, 3.963, 12.014], [5.718, 4.531, 10.552], [11.3, 13.051, 10.737], [3.718, 9.779, 0.173], [9.087, 6.945, 6.254], [1.713, 8.042, 6.619], [7.562, 12.435, 8.761], [6.182, 9.062, 6.981], [12.576, 3.439, 3.165], [12.825, 8.51, 14.488]], "Te": [[7.885, 11.659, 12.367], [2.478, 7.236, 9.176], [0.194, 1.985, 2.823], [14.164, 2.396, 9.629], [2.986, 14.652, 13.995], [4.354, 6.561, 1.666], [0.607, 8.195, 3.317], [10.074, 5.183, 4.452], [12.646, 0.252, 12.211], [7.914, 2.762, 9.855], [11.28, 4.293, 8.15], [4.638, 11.814, 2.745], [13.982, 9.809, 11.188], [7.464, 6.948, 1.2], [12.757, 8.162, 7.637], [13.488, 11.334, 3.1], [13.369, 4.375, 13.611], [7.115, 7.905, 4.665], [7.311, 2.814, 13.109], [1.842, 13.235, 5.287], [13.844, 7.245, 12.451], [4.985, 10.202, 9.715], [5.775, 7.283, 11.819], [3.754, 9.755, 5.91], [0.239, 14.306, 9.098], [1.332, 2.368, 6.196], [1.483, 6.015, 1.789], [8.984, 11.154, 2.901], [3.276, 7.671, 12.96], [11.816, 1.693, 5.116], [5.748, 3.021, 0.918], [8.295, 1.385, 3.761], [0.259, 9.949, 0.742], [9.255, 10.221, 9.011], [9.85, 6.205, 11.61], [9.136, 14.032, 7.112], [10.82, 10.074, 13.794], [4.098, 3.074, 3.583], [6.172, 6.172, 8.447], [11.796, 6.744, 1.432], [9.972, 2.852, 14.071], [7.938, 4.461, 2.558], [14.62, 6.092, 9.207], [3.189, 11.801, 12.906], [3.102, 3.71, 12.3], [11.545, 14.393, 8.385], [4.351, 14.648, 3.295], [12.672, 12.34, 5.78], [10.928, 8.854, 5.587], [2.069, 2.721, 0.024], [3.068, 5.871, 5.653], [8.796, 14.011, 11.035], [4.655, 14.524, 10.773], [14.433, 11.938, 13.372], [7.206, 13.835, 0.019], [6.416, 9.707, 14.373], [11.865, 14.565, 1.434], [0.839, 13.724, 0.817], [13.691, 5.26, 4.956], [5.524, 0.535, 6.412], [7.037, 11.461, 6.075], [6.7, 4.284, 6.469], [3.729, 2.985, 9.189], [1.138, 11.308, 8.675]]}}, "run_times": ["melt and quench on the learned potential PET-MAD-S 1.6 (with VASP's single points, to correct its pressure), 6 runs (98 to 102 atoms): 4,287 to 7,262 s each on 4 vCPUs (AMD EPYC).", "r²SCAN+rVV10 relaxation in VASP, 6 runs (98 to 102 atoms): 695 to 1,710 s each on 16 vCPUs (AMD EPYC, Intel Xeon).", "a step, with no result, 4 runs: 97 to 104 s each on 16 vCPUs (AMD EPYC).", "r²SCAN+rVV10 elastic constants in VASP, 6 runs (98 to 102 atoms): 717 to 1,674 s each on 16 vCPUs (AMD EPYC, Intel Xeon).", "HSE06 levels in VASP, 4 runs (98 to 102 atoms): 174 to 277 s each on 16 vCPUs (AMD EPYC, Intel Xeon).", "r²SCAN optical spectrum in VASP, 4 runs (98 to 102 atoms): 501 to 633 s each on 16 vCPUs (AMD EPYC, Intel Xeon)."]}